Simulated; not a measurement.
{"material": "amorphous SiO₂/largely crystalline HfO₂ with an oxide layer of 50% Mg and 50% U", "family": "dipole layers between amorphous silica and largely crystalline hafnia", "design": {"dopant": "U", "codopant": "Mg", "share": 50}, "added_cations_1e14_per_cm2": {"Mg": 3.63, "U": 3.63}, "method": "Learned potentials made this structure. NEP89 quenched the two films, and PET-MAD relaxed them, and then, with every mass set to 25 u, melted the middle of the stack at 5000 K, held it at 3200 K for 4.5 ps, cooled it to 1400 K in 9 ps and then to 100 K, and relaxed it. r²SCAN at 500 eV (PAW, Γ point, dipole correction) then relaxed it for up to 12 steps, towards 0.12 eV/Å. Atoms tagged 0 stayed where the potentials put them, and those tagged 2 moved as one body. The undoped stacks' and crystalline oxides' values were calculated beforehand in the DFT code, with the same PAW files. A threshold shift is the vacuum step of a blank, which is the same stack with a layer of HfO₂, less this stack's.", "check_against_measurements": "This method missed its check: for six elements, differences between mean shifts were 0.32 V off, where 0.25 was allowed and predicting no change gives 0.44. That supports a large change's direction, and not its size. The other quantities are unchecked. No measured shift was compared for U.", "limits": "There is no silicon channel, gate metal or fixed charge, and the layer was put at the interface by hand. The potentials have no explicit long-range electrostatics. PET-MAD's energies favour large dipoles more than r²SCAN's do, so it probably exaggerates differences between layers. The slab's free faces can set its gap. The melt's height is fixed by an assumed volume for each oxide, which the added thickness mostly repeats.", "note": "This is one small glass. Its step scatters from glass to glass by 0.6 to 1.2 V, depending on the layer, so only the mean of many is a prediction. A state's shares are as the DFT code divides it among the atoms, and another division would give other shares.", "zero_of_the_shifts": "The blank only adds HfO₂ to HfO₂, which should shift nothing, yet its vacuum step lies 0.26 ± 0.05 V from that of the stack with no layer, for an unknown cause. So the zero of these shifts is unsure by about that much, and those from the blank were mostly more negative than the measured ones.", "threshold_shift_of_all_cells_V": {"mean": -0.366, "standard_error": 0.068, "cells": 126, "mean_from_the_stack_with_no_layer": -0.092}, "r2SCAN": {"vacuum_step_hafnia_less_silica_eV": -1.111, "slab_gap_eV": 1.801, "highest_filled_state_shares": {"O": 0.81, "Si": 0.01, "Hf": 0.0, "Mg": 0.0, "U": 0.18}, "lowest_empty_state_shares": {"O": 0.1, "Si": 0.0, "Hf": 0.0, "Mg": 0.0, "U": 0.9}, "threshold_shift_V": -0.155, "largest_force_left_eV_per_angstrom": 0.186, "dopants": {"Mg": {"effective_coordination_number": 3.93, "oxygen_bond_angstrom": 2.042, "share_of_its_oxygens_on_Si": 0.71, "share_of_its_oxygens_on_Hf": 0.21}, "U": {"effective_coordination_number": 4.15, "oxygen_bond_angstrom": 1.989, "share_of_its_oxygens_on_Si": 0.24, "share_of_its_oxygens_on_Hf": 0.35}}, "Si_O_Si_bridges": 41, "oxygens_on_one_Si": 14, "O_O_bonds": 0}, "structure_from_the_learned_potentials": {"cell_angstrom": [10.5, 10.5, 29.0], "elements": "O O Si O O O O O O Si Si O Si Si Si O O O Si O O O Si O O O Si Si O O Si O O O Si O Si O O Si O O O O O Si O Si O Si Si O O Si Si Si O O O O O Si O O O O Si Si O O O O Hf O O Hf Hf O O Hf O O O Hf O O O O O O O O O Hf O O O Hf Hf O O Hf O Hf O O Hf O Hf O Hf O O O Hf O Hf Hf O O O O O Hf Hf O Hf Hf Hf Hf O O O O O O Hf O O O O Hf O O O Mg U U U O O Mg Mg O Mg O O O O O O O O O O U O O", "tags": "011110111000001011111011111000010110111000100010011000110110111011010101211221211111222112112222112221111222212121111222221121121111112211222222111111111111111111111111", "positions_angstrom": [[4.499, 5.243, 7.856], [1.877, 2.33, 9.502], [2.517, 5.055, 13.873], [5.652, 0.557, 16.547], [2.061, 8.051, 11.238], [5.368, 9.921, 7.686], [1.554, 3.74, 14.13], [9.806, 7.271, 14.926], [8.288, 5.221, 10.706], [0.792, 3.009, 8.507], [7.914, 2.068, 6.232], [8.447, 5.785, 8.366], [2.76, 0.124, 5.492], [0.438, 2.083, 5.722], [7.635, 6.276, 9.68], [2.792, 8.955, 5.078], [0.844, 7.755, 8.922], [8.288, 7.783, 9.959], [9.857, 4.689, 10.797], [5.999, 6.295, 9.693], [8.637, 7.468, 12.55], [0.823, 3.657, 5.337], [3.104, 9.284, 11.014], [6.17, 0.992, 9.696], [7.054, 9.518, 11.37], [8.177, 1.371, 11.43], [3.934, 3.832, 11.729], [3.788, 9.513, 7.879], [1.086, 4.467, 7.788], [6.609, 2.054, 5.227], [2.963, 7.455, 5.909], [3.097, 6.343, 9.692], [4.731, 3.863, 5.602], [3.883, 5.057, 14.726], [4.498, 5.578, 9.413], [4.02, 1.155, 5.073], [1.631, 6.978, 10.064], [6.277, 9.884, 14.111], [4.312, 9.155, 12.088], [8.201, 5.135, 6.908], [9.337, 1.757, 5.479], [6.716, 5.608, 6.34], [0.308, 1.633, 11.556], [8.079, 3.522, 6.936], [2.84, 0.066, 7.111], [6.01, 0.874, 8.102], [0.304, 4.927, 18.44], [5.057, 2.26, 5.76], [9.622, 5.495, 6.138], [9.626, 0.753, 10.862], [6.716, 0.611, 11.174], [3.342, 8.028, 7.386], [1.396, 0.926, 5.032], [5.08, 5.308, 6.327], [1.865, 1.685, 11.006], [7.668, 4.779, 16.148], [7.493, 1.018, 7.423], [2.997, 2.501, 11.792], [2.962, 5.014, 12.291], [1.676, 6.366, 5.926], [4.417, 4.194, 10.225], [4.954, 10.2, 13.192], [9.8, 0.537, 9.297], [4.261, 6.503, 5.529], [3.646, 9.399, 9.486], [10.148, 3.576, 9.627], [0.707, 5.04, 6.276], [8.365, 8.576, 11.43], [0.707, 1.94, 7.304], [5.269, 3.702, 12.602], [5.08, 1.998, 7.372], [5.536, 0.915, 12.218], [9.024, 4.698, 22.429], [5.526, 7.341, 19.495], [6.193, 7.344, 14.504], [3.773, 2.112, 23.535], [7.273, 2.113, 23.537], [7.041, 2.195, 14.374], [5.522, 6.061, 23.91], [1.941, 9.007, 18.352], [1.995, 10.191, 20.314], [0.287, 10.216, 18.32], [8.841, 7.455, 19.632], [9.162, 8.967, 18.301], [0.269, 8.835, 22.153], [9.025, 3.256, 23.959], [3.772, 8.834, 22.15], [9.08, 2.186, 20.179], [7.28, 2.378, 18.374], [3.777, 6.113, 21.951], [3.81, 4.923, 18.388], [7.554, 4.795, 14.488], [7.267, 8.833, 22.152], [9.017, 9.947, 22.436], [7.271, 6.114, 21.951], [9.018, 0.813, 23.909], [2.016, 4.983, 20.322], [0.268, 6.354, 19.728], [5.52, 9.951, 22.44], [7.277, 3.584, 22.143], [2.022, 3.254, 23.953], [0.33, 1.11, 19.809], [5.582, 10.302, 20.299], [5.56, 3.647, 18.561], [9.112, 4.988, 20.342], [0.273, 6.115, 21.95], [5.525, 4.701, 22.428], [5.521, 0.816, 23.916], [0.269, 7.358, 23.54], [8.743, 10.153, 19.968], [3.771, 7.359, 23.539], [3.575, 10.238, 18.248], [9.017, 8.502, 23.964], [5.514, 4.904, 20.342], [9.038, 3.625, 18.729], [2.213, 7.418, 19.593], [7.174, 6.325, 19.888], [0.271, 2.111, 23.533], [2.02, 6.059, 23.906], [3.775, 3.583, 22.141], [2.021, 0.812, 23.906], [0.269, 0.864, 21.95], [8.964, 1.108, 16.569], [7.173, 1.101, 19.925], [7.267, 7.358, 23.54], [1.777, 3.805, 16.611], [2.076, 3.708, 18.669], [2.02, 9.946, 22.434], [5.434, 3.791, 14.579], [3.885, 6.28, 19.858], [2.355, 8.688, 16.492], [8.792, 9.727, 14.329], [2.076, 2.206, 20.03], [7.822, 6.341, 16.535], [3.778, 0.864, 21.952], [2.021, 8.502, 23.962], [3.835, 0.98, 19.82], [1.852, 1.105, 16.025], [7.268, 0.864, 21.953], [0.273, 3.584, 22.139], [5.518, 8.505, 23.968], [2.025, 4.698, 22.428], [9.021, 6.061, 23.908], [5.523, 3.258, 23.954], [0.502, 5.938, 10.793], [10.108, 9.129, 9.21], [7.93, 7.585, 14.811], [7.654, 0.464, 15.365], [3.751, 0.743, 16.23], [8.998, 3.942, 16.591], [9.65, 9.593, 11.286], [1.188, 7.439, 15.673], [8.425, 3.325, 13.346], [9.834, 4.381, 12.386], [10.385, 6.311, 12.974], [7.957, 9.054, 16.736], [3.827, 2.351, 18.106], [5.439, 2.294, 20.087], [4.223, 2.405, 15.206], [0.273, 2.458, 18.228], [1.535, 6.326, 14.099], [7.316, 4.876, 18.572], [2.255, 0.138, 11.156], [9.792, 2.214, 14.367], [3.77, 10.463, 14.232], [0.47, 2.835, 15.667], [0.229, 7.681, 17.994], [6.197, 4.104, 16.516]]}, "structure_after_r2SCAN": {"cell_angstrom": [10.5, 10.5, 29.0], "elements": "O O Si O O O O O O Si Si O Si Si Si O O O Si O O O Si O O O Si Si O O Si O O O Si O Si O O Si O O O O O Si O Si O Si Si O O Si Si Si O O O O O Si O O O O Si Si O O O O Hf O O Hf Hf O O Hf O O O Hf O O O O O O O O O Hf O O O Hf Hf O O Hf O Hf O O Hf O Hf O Hf O O O Hf O Hf Hf O O O O O Hf Hf O Hf Hf Hf Hf O O O O O O Hf O O O O Hf O O O Mg U U U O O Mg Mg O Mg O O O O O O O O O O U O O", "tags": "011110111000001011111011111000010110111000100010011000110110111011010101211221211111222112112222112221111222212121111222221121121111112211222222111111111111111111111111", "positions_angstrom": [[4.499, 5.243, 7.856], [1.88, 2.321, 9.498], [2.734, 5.456, 13.918], [5.463, 0.254, 16.662], [2.009, 8.093, 11.162], [5.368, 9.921, 7.686], [1.365, 4.543, 14.294], [10.175, 7.259, 14.964], [8.314, 5.187, 10.713], [0.792, 3.009, 8.507], [7.914, 2.068, 6.232], [8.447, 5.785, 8.366], [2.76, 0.124, 5.492], [0.438, 2.083, 5.722], [7.651, 6.243, 9.701], [2.792, 8.955, 5.078], [0.801, 7.628, 8.883], [8.304, 7.748, 10.022], [9.879, 4.662, 10.815], [6.016, 6.253, 9.708], [8.758, 7.374, 12.602], [0.823, 3.657, 5.337], [3.079, 9.301, 10.998], [6.192, 0.913, 9.692], [7.069, 9.443, 11.47], [8.178, 1.285, 11.401], [3.909, 3.864, 11.793], [3.788, 9.513, 7.879], [1.086, 4.467, 7.788], [6.609, 2.054, 5.227], [2.963, 7.455, 5.909], [3.119, 6.337, 9.71], [4.731, 3.863, 5.602], [4.037, 5.137, 14.791], [4.51, 5.554, 9.426], [4.02, 1.155, 5.073], [1.632, 6.941, 10.046], [6.081, 10.039, 14.166], [4.248, 9.147, 12.122], [8.201, 5.135, 6.908], [9.337, 1.757, 5.479], [6.716, 5.608, 6.34], [0.277, 1.58, 11.52], [8.079, 3.522, 6.936], [2.84, 0.066, 7.111], [6.01, 0.874, 8.102], [0.339, 5.151, 18.553], [5.057, 2.26, 5.76], [9.622, 5.495, 6.138], [9.62, 0.651, 10.847], [6.725, 0.526, 11.174], [3.342, 8.028, 7.386], [1.396, 0.926, 5.032], [5.08, 5.308, 6.327], [1.835, 1.712, 11.013], [7.72, 4.813, 16.213], [7.493, 1.018, 7.423], [2.829, 2.647, 11.862], [3.082, 5.144, 12.35], [1.676, 6.366, 5.926], [4.423, 4.19, 10.285], [4.819, 10.292, 13.15], [9.781, 0.379, 9.291], [4.261, 6.503, 5.529], [3.638, 9.414, 9.484], [10.15, 3.562, 9.622], [0.707, 5.04, 6.276], [8.406, 8.506, 11.529], [0.707, 1.94, 7.304], [5.194, 3.609, 12.712], [5.08, 1.998, 7.372], [5.493, 0.905, 12.141], [9.047, 4.916, 22.58], [5.578, 7.562, 19.646], [6.492, 7.545, 14.584], [3.795, 2.329, 23.686], [7.295, 2.33, 23.688], [7.103, 2.191, 14.395], [5.544, 6.278, 24.061], [1.929, 9.262, 18.574], [1.973, 10.38, 20.442], [0.286, 10.473, 18.431], [8.848, 7.66, 19.76], [9.187, 9.175, 18.452], [0.291, 9.053, 22.304], [9.048, 3.474, 24.11], [3.795, 9.052, 22.302], [9.124, 2.416, 20.313], [7.306, 2.571, 18.53], [3.799, 6.33, 22.102], [3.858, 5.176, 18.539], [7.605, 4.76, 14.56], [7.289, 9.051, 22.303], [9.04, 10.165, 22.588], [7.293, 6.332, 22.102], [9.041, 1.03, 24.06], [2.042, 5.205, 20.464], [0.301, 6.553, 19.871], [5.543, 10.168, 22.591], [7.3, 3.802, 22.294], [2.044, 3.471, 24.104], [0.352, 1.34, 19.952], [5.59, 10.535, 20.423], [5.585, 3.857, 18.703], [9.144, 5.203, 20.478], [0.296, 6.332, 22.101], [5.548, 4.918, 22.579], [5.544, 1.033, 24.067], [0.292, 7.575, 23.691], [8.772, 10.369, 20.12], [3.794, 7.576, 23.69], [3.486, 10.558, 18.39], [9.039, 8.72, 24.115], [5.552, 5.122, 20.49], [9.067, 3.84, 18.87], [2.289, 7.644, 19.728], [7.205, 6.516, 20.034], [0.294, 2.329, 23.684], [2.043, 6.276, 24.057], [3.798, 3.8, 22.292], [2.043, 1.03, 24.058], [0.291, 1.081, 22.101], [8.653, 1.142, 16.611], [7.195, 1.313, 20.081], [7.29, 7.576, 23.692], [1.972, 4.043, 16.739], [2.145, 3.92, 18.842], [2.043, 10.163, 22.586], [5.516, 3.765, 14.658], [3.946, 6.511, 20.012], [2.395, 9.166, 16.58], [8.665, 9.673, 14.308], [2.086, 2.431, 20.223], [7.997, 6.355, 16.566], [3.801, 1.081, 22.103], [2.043, 8.719, 24.113], [3.875, 1.255, 19.974], [1.784, 1.399, 16.024], [7.291, 1.082, 22.104], [0.296, 3.801, 22.29], [5.54, 8.723, 24.12], [2.047, 4.915, 22.579], [9.044, 6.278, 24.059], [5.546, 3.476, 24.105], [0.569, 5.873, 10.841], [10.009, 8.955, 9.208], [8.25, 7.62, 14.889], [7.432, 0.407, 15.452], [3.625, 0.682, 16.251], [9.048, 3.994, 16.716], [9.668, 9.539, 11.368], [1.472, 8.041, 15.33], [8.517, 3.309, 13.44], [9.868, 4.3, 12.385], [10.688, 6.132, 13.096], [8.068, 9.08, 16.809], [3.856, 2.626, 18.337], [5.494, 2.534, 20.268], [4.355, 2.402, 15.47], [0.348, 2.685, 18.348], [2.046, 6.916, 13.917], [7.352, 5.086, 18.689], [2.34, 0.207, 11.199], [9.994, 2.469, 14.568], [3.605, 10.652, 14.145], [0.604, 3.203, 15.824], [0.282, 7.954, 18.246], [6.248, 4.188, 16.618]]}, "run_times": ["melt and quench of 2 cells with the learned potential PET-MAD, 64 runs (168 atoms): 2,465 to 4,937 s each on 4 vCPUs (AMD EPYC, Intel Xeon).", "r²SCAN relaxation, 128 runs (168 atoms): 427 to 2,432 s each on 16 vCPUs (AMD EPYC, Intel Xeon).", "HSE06 single point, 4 runs (168 atoms): 837 to 1,033 s each on 16 vCPUs (AMD EPYC)."]}